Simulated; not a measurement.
{"formula": "SrGaGeH", "space_group": "P3m1", "property": "refractive index and optical absorption", "method": {"name": "r²SCAN by independent particles, moved to HSE06's gap, without excitons, local fields, phonons or spin–orbit coupling", "program": "dft", "known_error": "In our tests on 54 crystals with direct gaps over 1.2 eV, it missed the refractive index measured below the gap by 3% on average, while Abbe numbers were about a quarter too high, and absorption near the edge was often only half the measured."}, "notes": ["The onsets share the error of HSE06's gap. In our tests on 150 semiconductors to which it gave 1 to 4 eV, HSE06 missed the measured gap by 0.3 eV on average, and was up to about 1 eV too narrow in ionic ones."], "caution": "Some of these results are doubtful; see the notes after them.", "structure": {"cell": {"a": 4.212, "c": 4.993}, "sites": [["Sr", "1a", 0, 0, 0], ["Ga", "1b", "1/3", "2/3", 0.4447], ["Ge", "1c", "2/3", "1/3", 0.562], ["H", "1b", "1/3", "2/3", 0.0981]], "relaxed_in": "r²SCAN", "starting_structure": "a calculated one from the Materials Project"}, "values": {"refractive_index_at_long_wavelengths": 3.5, "electronic_permittivity": 12.3, "refractive_index_at_589_nm": 4.29, "refractive_index_at_589_nm_by_polarisation": {"across c": 4.52, "along c": 3.82}, "birefringence_at_long_wavelengths": 0.569, "birefringence_at_589_nm": 0.697, "abbe_number": null, "onset_of_direct_absorption_at_1_per_μm_eV": 1.37, "onset_above_band_gap_eV": 0.33, "onset_of_direct_absorption_at_10_per_μm_eV": 1.94, "direct_absorption_at_589_nm_per_μm": 17, "efficiency_of_an_ideal_solar_cell_0.5_μm_thick_by_direct_absorption_percent": 22.8}, "ground_state": {"method": "r²SCAN", "program": "dft", "energy_above_hull_meV_per_atom": 0, "magnetic_order": "none"}, "notes_on_the_results": {"notes": ["Every transition is moved up by 0.35 eV, which makes the least direct gap 1.32 eV, as in HSE06. The band gap in HSE06 is 1.04 eV, and without phonons nothing is absorbed between the two.", "The transition across r²SCAN's least direct gap, at A, is allowed: its Kane energy 2|p|²/m is 15.53 eV, as a mean over polarisations (22 across c and 3.1 along c). That is summed over the 3 transitions within about 0.03 eV of the lowest.", "Some polarisation reaches 1 per μm at 1.35 eV, and at 1.76 eV all of them do, a spread of 0.41 eV. By axis, it is first reached at 1.35 eV across c and 1.76 eV along c.", "Up to 8 eV, the mean ε₂, smoothed, has a peak of 24 at 3.2 eV.", "Light of 589 nm lies above the direct gap, so the index there is the real part of a complex one, which we haven't tested and which can change fast with the wavelength. The mean index rises by 0.1653 from 656 to 486 nm, for an Abbe number of 19.9, which doesn't count, since the crystal absorbs at or near those wavelengths.", "Sunlight (AM1.5G) offers 46.3 mA/cm² above the band gap of 1.04 eV, of which a film 500 nm thick on a mirror, with no reflection at its front, absorbs 33.5 by direct transitions. With only the radiative loss of a perfect absorber with that gap, a film's efficiency would be 22.8%.", "Spin–orbit coupling, which is left out, narrows the band gap by 0.05 eV, and may move the onsets by as much.", "The remaining notes are on the crystal's structure and ground state.", "At its size, the gap in r²SCAN is typically 20 to 40% too narrow, by our tests, and can be under half the real one."]}, "run_times": {"this_property": ["HSE06 single point with band energies (4 atoms, 243 k-points, bands at 3 k-points): 9 s on 16 vCPUs (AMD EPYC).", "r²SCAN single point with independent-particle optics, 2 runs (4 atoms, 525 k-points): 8 s (1 k-point for the optics, 12 empty bands) and 1.9 min (21 empty bands) on 4 vCPUs (AMD EPYC).", "Together these used 11 vCPU-minutes."]}}